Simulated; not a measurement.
{"property": "capture of carriers at a defect's level", "host": "α-quartz SiO₂", "formula": "SiO2", "space_group": "P3_221", "defect": "Ge on a site of Si next to S on a site of O", "symbol": "Ge_Si–S_O", "level": "(+2/+1)", "method": "Every value is calculated by DFT, and not measured, in our plane-wave PAW DFT code. Each is under its method's name: the screened hybrid HSE06; DD-r²SCAN, which is r²SCAN with a share of 1/ε∞ = 0.417 of unscreened exact exchange; the middle-range hybrid HISS; or plain r²SCAN, whose gap is too narrow. The cell has 144 sites, on r²SCAN's lattice, with one mean-value k-point and smooth cutoffs centred on 510 eV (HSE06 and HISS) and 540 eV (DD-r²SCAN and r²SCAN). Each charge's start came from a search of many sites, shapes and spins in r²SCAN and HSE06, on an earlier build. HSE06 relaxed those starts. To find two states that a downhill path joins, one charge's structure is then given the other charge and relaxed. Each method relaxed both states at those spins, and followed each along the line through the minima, with closed shells kept unpolarised. Lower electronic states were searched for at both minima's structures, and not at the other points. The points take a looser SCF tolerance than the default, which moved a test's energy by under 0.2 meV. Where the carrier leaves its orbital on the defect, the difference of the two curves is extended as a straight line. Levels have Kumagai and Oba's correction (Phys. Rev. B 89, 195205), and count from that method's own band edges. The ions beyond the cell are added, as a second vibration that a point charge displaces, to the relaxation energies, Huang–Rhys factors, light, barriers and cross-sections. Cross-sections follow Alkauskas, Yan and Van de Walle (Phys. Rev. B 90, 075202), on each method's anharmonic curves. All take HSE06's electron–phonon coupling with the bands within 26 meV of the edge, uncorrected for the cell's charge, and a point charge's Sommerfeld factor at HSE06's harmonic mean mass. That analysis is by our own code. There is no spin–orbit coupling, dispersion term, vibrational entropy or narrowing of the gap by vibrations.", "lab_check": {"result": "This kind missed most of the marks that were set before it was compared with measurements. Only its levels passed. The figures are HSE06's, mostly for Si, Ge and GaN, and no gate oxide or silicon nitride was checked.", "levels": "Passed in HSE06 and DD-r²SCAN, and missed in the other two. 55 of 57 were found, and missed by 0.13 eV on average (10% of the gap), and by up to 0.67. DD-r²SCAN's missed by 0.13, HISS's by 0.18 and r²SCAN's by 0.28. Differences within a host missed by 0.14 eV, which is 90% of their mean size, though those over 0.2 eV had the right sign in 93% of pairs. The only three in oxides (Ga₂O₃ and ZnO) were all about 0.4 eV too shallow (34 to 71% of their depth). HSE06's gaps of GaN and AlN are 8% too narrow, and the other hybrids' 5 to 16% too wide. Oxides' gaps may be further off.", "relaxation_energies": "Missed. 20 were too large by 0.17 eV on average (53% of the measured mean), as an offset and not a factor, and the other hybrids' were larger still. In GaN about 0.07 eV of that comes from how the measured ones are defined. Changes within a host were good to 28%, and those over 0.1 eV had the right sign in 96% of pairs. Ten phonon energies were 37% too low, largely as they leave out the ions beyond the cell.", "light": "Missed. All 16 energies were too low, by 0.45 eV on average (17%; DD-r²SCAN's missed by 12% and HISS's by 11%) and by up to 1.3 in ZnO, though changes over 0.2 eV within a host all had the right sign. Ten widths in GaN were within 11% on average, but their order was unreliable.", "cross_sections": "Missed badly. 30 of 44 got a value. The 16 that release under three times their relaxation energy were off by a median factor of 10, and by up to 10⁵. The other 14 were off by a median factor of about 6,000, and by up to 10¹⁰ or more, nearly all too low, as were all 7 at attractive centres.", "barriers": "Missed. The cross-sections' own had a value for only 11, which missed by 0.02 eV on average, or as much as their size. Of the 16 classical barriers on the curves, 8 were under 0.1 eV, and the rest were 0.12 to 2.3 eV. So a high barrier or a small cross-section here doesn't show that the real capture is slow."}, "known_error": "A random sample, of 69 levels of 25 defects, was repeated in HSE06 in a cell about twice as large, at one k-point. In gaps over 2 eV the levels moved by 0.3% of the gap on average, the relaxation energies by 1.5% of their mean and the barriers by 5% of theirs. In narrower gaps those were 1.3%, 7% and 27%, the last mostly in a few cases. Cross-sections typically moved under twofold, but at worst by over 10⁵ (in Ge). By the later, fuller set of those repeats, about one in nine distances between the minima, and one in seven Huang–Rhys factors, moved by 10% or more. Searching 26 crossings in all coordinates changed their barriers by about 20% of their mean, and lowered 5 by over 0.1 eV. In a small cell, VASP's HSE06 repeated 172 sums of the two relaxation energies to 0.3% of their mean in the wider gaps, and to 0.5% in the narrower. In one more it ended in another electronic state, and was 55% higher. A barrier that rests on an extended curve is rough. Searching 61 defects again, with three times the random moves, found a lower state at 7 of their 183 stable charges (4%).", "definitions": "Q is the mass-weighted distance along the straight line from the higher charge's minimum (x = 0) to the lower's (x = 1). A charge's relaxation energy is its energy at the other's structure above its own minimum. Its phonon energy is from the cell's curvature along Q about that minimum, and its Huang–Rhys factor counts the phonons in its relaxation. A barrier on the curves is the least classical energy at which the two states meet, with the carrier at its band's edge. Tunnelling or a crossing off the line can make a real activation energy far lower, and a repulsive centre's field adds to it. Marcus's is (released − λ)²/4λ, for the mean relaxation energy λ, where the two are within twofold. A capture is inverted if it releases more than the final charge's relaxation energy. Light's energies are vertical ones, between the level and that band's edge. They're given where they lie in the gap and both charges keep the carrier on the defect, and don't show that it glows. A width is at half height, for a Gaussian. It takes one vibration along the line for all those in the cell, and so is narrower than they would give wherever soft and stiff ones both take part. A cross-section is for direct capture by many phonons alone, into one final structure, and is the coefficient over √(3kT/m), with the density-of-states mass. It leaves out capture through excited or hydrogen-like states, other vibrations, Auger capture and light, so a real one can be far larger. The carrier is taken to be in its band, though many oxides trap holes by themselves. A host's atom between the sites, with an empty site beside it, has sometimes just swung aside by about 1 Å, with its bonds whole. A small v is a vacancy.", "notes_with_values_in_HSE06_unless_they_name_another_method": ["Some of these results are doubtful; see the notes after them."], "band_gap_eV": {"HSE06": 7.82, "DD-r²SCAN": 10.58, "HISS": 8.97, "r²SCAN": 6.61}, "level_above_valence_band_eV": {"HSE06": 0.13, "DD-r²SCAN": 1.5, "HISS": 0.69, "r²SCAN": -0.88}, "distance_between_the_minima_u½Å": {"HSE06": 9.14, "DD-r²SCAN": 9.85, "HISS": 9.57, "r²SCAN": 8.88}, "longest_move_of_an_atom_Å": {"HSE06": 0.74, "DD-r²SCAN": 0.75, "HISS": 0.75, "r²SCAN": 0.73}, "part_of_each_relaxation_energy_from_ions_beyond_the_cell_eV": 0.33, "states": [{"charge": 2, "net_spin_μB": 0, "structure_in_HSE06": "One Ge lies on a 4-fold site of Si, with 3 O at 1.70 Å and 1 S at 2.41 Å. One S lies between the sites, with 1 O at 1.73 Å, 1 Si at 2.30 Å and 1 Ge at 2.41 Å. A 2-fold site of O is empty, 1.75 Å from the Ge and 1.15 Å from the S. Those two atoms are 2.41 Å apart.", "relaxation_energy_eV": {"HSE06": 1.89, "DD-r²SCAN": 2.8, "HISS": 2.58, "r²SCAN": 0.82}, "phonon_energy_meV": {"HSE06": 37, "DD-r²SCAN": 39, "HISS": 39, "r²SCAN": 33}, "Huang_Rhys_factor": {"HSE06": 44.0, "DD-r²SCAN": 66.0, "HISS": 60.0, "r²SCAN": 17.0}}, {"charge": 1, "net_spin_μB": 1, "structure_in_HSE06": "One Ge lies on a 4-fold site of Si, with 3 O at 1.70 to 1.72 Å and 1 S at 2.25 Å. One S lies 0.68 Å from a 2-fold site of O, with 1 Si at 2.18 Å, 1 Ge at 2.25 Å and 1 O at 2.82 Å. Those two atoms are 2.25 Å apart.", "relaxation_energy_eV": {"HSE06": 3.53, "DD-r²SCAN": 3.94, "HISS": 3.87, "r²SCAN": 3.38}, "phonon_energy_meV": {"HSE06": 16, "DD-r²SCAN": 17, "HISS": 17, "r²SCAN": 16}, "Huang_Rhys_factor": {"HSE06": 200.0, "DD-r²SCAN": 220.0, "HISS": 220.0, "r²SCAN": 190.0}}], "electron_capture": {"reaction": "Ge_Si–S_O(+2) + e⁻ → Ge_Si–S_O(+1)", "centre": "attractive", "energy_released_eV": {"HSE06": 7.7, "DD-r²SCAN": 9.08, "HISS": 8.28, "r²SCAN": 7.49}, "barrier_rests_on_an_extended_curve_in": "HSE06, DD-r²SCAN, HISS and r²SCAN", "barrier_on_the_curves_eV": {"HSE06": "over 2.5", "DD-r²SCAN": "over 2.5", "HISS": "over 2.5", "r²SCAN": "over 2.5"}, "Marcus's_barrier_eV": {"HSE06": 2.29, "DD-r²SCAN": 2.42, "HISS": 1.98}, "emitted_light_eV": {"HSE06": 4.16, "DD-r²SCAN": 5.14, "HISS": 4.41, "r²SCAN": 4.11}, "its_width_at_0_K_eV": {"HSE06": 0.75, "DD-r²SCAN": 0.77, "HISS": 0.77, "r²SCAN": 0.76}, "doubts_on_the_cross_section": "An attractive centre often captures much faster through its hydrogen-like states.", "direct_multiphonon_cross_section_at_300_K_cm²": {"HSE06": "under 1e-24", "DD-r²SCAN": "under 1e-24", "HISS": "under 1e-24", "r²SCAN": "under 1e-24"}, "in_HSE06": {"coupling_eV_per_u½Å": 0.1, "coupling_taken_at": "Ge_Si–S_O(+2)", "Sommerfeld_factor_at_300_K": 51.0}}, "hole_capture": {"reaction": "Ge_Si–S_O(+1) + h⁺ → Ge_Si–S_O(+2)", "centre": "repulsive", "energy_released_eV": {"HSE06": 0.13, "DD-r²SCAN": 1.5, "HISS": 0.69, "r²SCAN": -0.88}, "Marcus's_barrier_eV": {"HSE06": 0.62, "DD-r²SCAN": 0.26, "HISS": 0.5}, "absorbed_light_that_frees_the_carrier_eV": {"HSE06": 3.66, "DD-r²SCAN": 5.44, "HISS": 4.56, "r²SCAN": 2.5}, "no_cross_section": "No usable electron–phonon coupling was obtained."}, "agreement_between_methods": {"the_level_lies": {"in the gap's lower half": "HSE06, DD-r²SCAN and HISS", "outside the gap": "r²SCAN"}, "the_lower_barrier_on_the_curves_is": {"the hole's": "HSE06, DD-r²SCAN, HISS and r²SCAN"}, "the_electron's_capture_is": {"inverted": "HSE06, DD-r²SCAN, HISS and r²SCAN"}, "the_hole's_capture_is": {"not inverted": "HSE06, DD-r²SCAN, HISS and r²SCAN"}, "range_of_λ_among_the_hybrids_as_percent_of_its_mean": 21}, "atoms_in_HSE06": {"orbital_that_takes_the_carrier": "By Löwdin's projections at x = 0.43 and one k-point, which can make like atoms differ, it has 58% on S1 (mostly p), 21% on O4 (mostly p) and 5% on O5 (mostly p), and 1% on the half of the atoms that is furthest from the defect.", "bonds_and_near_distances_that_change_most_Å_from_+2_to_+1": ["O4–S1 1.730 → 2.889", "Si2–O4 1.872 → 1.623", "Si3–O4 1.817 → 1.617", "Ge1–S1 2.408 → 2.251", "Si1–S1 2.297 → 2.183", "Si2–O6 1.574 → 1.616"], "columns": "atom | place at x = 0, in Å from the defect's middle | move to x = 1, in Å | moments at x = 0 and 1, in μB | Bader charges likewise", "nearest_atoms": ["Ge1 | 0.72 0.59 -0.98 | 0.11 0.27 0.01 | 0.00 0.02 | 2.44 2.44", "S1 | -0.36 -0.85 0.62 | 0.09 0.46 -0.07 | 0.00 0.77 | 0.00 -0.53", "O1 | 2.13 0.96 -0.11 | 0.19 0.17 -0.08 | 0.00 0.01 | -1.45 -1.46", "O2 | 0.76 -0.36 -2.38 | 0.03 0.09 0.12 | 0.00 0.02 | -1.45 -1.46", "O3 | -0.21 2.00 -1.22 | 0.25 0.32 -0.16 | 0.00 0.00 | -1.45 -1.46", "O4 | -0.52 -2.51 0.15 | 0.09 -0.70 -0.21 | 0.00 0.03 | -1.41 -1.66", "Si1 | -2.24 0.40 1.00 | 0.08 0.14 0.09 | 0.00 0.03 | 3.26 3.26", "O5 | -1.44 1.46 1.85 | -0.34 0.17 0.31 | 0.00 0.03 | -1.65 -1.66", "O6 | 0.98 -2.76 2.33 | -0.18 0.06 -0.14 | 0.00 0.00 | -1.67 -1.68", "Si2 | 0.65 -3.65 1.08 | -0.01 -0.15 -0.06 | 0.00 0.00 | 3.32 3.35", "Si3 | -1.94 -3.23 -0.72 | 0.07 -0.25 -0.02 | 0.00 0.00 | 3.33 3.35"]}, "curves_in_HSE06": {"columns": "x | Q in u½Å | the cell's energy in eV above its own minimum, of Ge_Si–S_O(+2) | of Ge_Si–S_O(+1). Brackets mark a point that the curve leaves out, as one charge's electrons are changing their state there or before it, and a dash one that wasn't obtained.", "points": ["-0.33 | -2.98 | 2.672 | (8.216)", "-0.26 | -2.39 | 1.456 | 6.732", "-0.19 | -1.72 | 0.630 | 5.458", "-0.14 | -1.25 | 0.295 | 4.732", "0.00 | 0.00 | 0.000 | 3.200", "0.29 | 2.61 | 0.541 | 1.283", "0.43 | 3.92 | 0.916 | 0.773", "0.57 | 5.22 | 1.208 | 0.432", "0.71 | 6.53 | 1.384 | 0.198", "0.86 | 7.84 | (1.479) | 0.052", "1.00 | 9.14 | (1.556) | 0.000", "1.24 | 11.30 | (1.785) | 0.163", "1.45 | 13.24 | (2.227) | 0.620", "1.66 | 15.18 | (2.992) | 1.418", "1.88 | 17.15 | (4.156) | 2.622"]}, "host_crystal": {"primitive_cell_Å": ["4.9192 0.0000 0.0000", "-2.4596 4.2602 0.0000", "0.0000 0.0000 5.4160"], "supercell_matrix": [[-2, 1, 0], [-2, -3, 0], [2, 1, 2]], "nearest_image_Å": 13, "means_over_directions_in_r²SCAN": {"optical_permittivity": 2.4, "static_permittivity": 4.5, "mean_longitudinal_optical_phonon_meV": 124}, "masses_of_one_band_and_valley_in_HSE06": {"electron": {"density_of_states": 0.49, "harmonic_mean": 0.49}, "hole": {"density_of_states": 4.2, "harmonic_mean": 3.0}}}, "notes_on_the_results": {"notes_with_values_in_HSE06_unless_they_name_another_method": ["This Ge_Si–S_O(+2) lies 0.22 eV above the lowest that was found at that charge, and so is metastable. The level between the two charges' lowest states is at 0.35 eV from the valence band's edge.", "In Ge_Si–S_O(+2), S has left its site.", "Ge_Si–S_O(+2) is never the lowest charge (a negative U), by at least 0.29 eV: +3 and +1 are equal at 0.64 eV from the valence band's edge.", "The search for starts, in HSE06 or r²SCAN, met a state well under its own lowest Ge_Si–S_O(+2), at this charge or another, in which the host had rearranged further or another defect had formed. That state wasn't taken as a start.", "At the other charge's structure Ge_Si–S_O(+2) has a lower electronic state than the one whose values are given: by 0.47 eV in HSE06 (net spin 2 μB), 0.58 eV in DD-r²SCAN (net spin 0 μB), 0.58 eV in HISS (net spin 2 μB) and 0.32 eV in r²SCAN (net spin 2 μB).", "In HSE06 the relaxation energy of Ge_Si–S_O(+2) is from a calculated point that the curves leave out, where the carrier has partly spread. The extended curve passes above it, at 2.15 eV, since the spreading lowers that point and the extension can overshoot.", "In HSE06, DD-r²SCAN, HISS and r²SCAN an atom moves by over 0.6 Å, so one straight vibration describes the change only roughly.", "In r²SCAN the level lies outside the gap, so one of the two charges would give up its carrier to a band.", "In r²SCAN the relaxation energy of Ge_Si–S_O(+2) is from a calculated point that the curves leave out, where the carrier has partly spread. The extended curve passes above it, at 2.13 eV, since the spreading lowers that point and the extension can overshoot.", "A level that involves a strongly relaxed state can depend on the cell. "]}, "run_times": ["HSE06 relaxation and search for lower electronic states in our DFT code, 4 runs (144 atoms): 18 to 33 s each on one H100.", "HSE06 in our DFT code: both charges' relaxations, the points of both curves, and the searches for lower electronic states (144 atoms): 183 s on one H100.", "HSE06 relaxation of the perfect supercell, and band edges in the primitive cell, in our DFT code (144 atoms): 15 s on one H200.", "HSE06 electron–phonon couplings with the band edges in our DFT code (144 atoms): 60 s on one H100.", "DD-r²SCAN in our DFT code: both charges' relaxations, the points of both curves, and the searches for lower electronic states (144 atoms): 265 s on one H100.", "DD-r²SCAN relaxation of the perfect supercell, and band edges in the primitive cell, in our DFT code (144 atoms): 14 s on one H200.", "HISS in our DFT code: both charges' relaxations, the points of both curves, and the searches for lower electronic states (144 atoms): 232 s on one H100.", "HISS relaxation of the perfect supercell, and band edges in the primitive cell, in our DFT code (144 atoms): 24 s on one H200.", "r²SCAN in our DFT code: both charges' relaxations, the points of both curves, and the searches for lower electronic states (144 atoms): 729 s on 32 vCPUs (AMD EPYC 9755).", "r²SCAN relaxation of the perfect supercell, and band edges in the primitive cell, in our DFT code (144 atoms): 10 s on 32 vCPUs (AMD EPYC)."]}